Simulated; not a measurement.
{"material": "amorphous Al₆₄Ge₃₆ oxide", "family": "silicate glasses and oxynitrides", "design": {"base": "Al", "second": "Ge", "second_percent": 36, "third": null, "third_percent": 0, "fourth": null, "fourth_percent": 0, "nitrogen": 0}, "nominal_atomic_percent": {"Al": 23.88, "Ge": 13.43, "O": 62.69}, "method": "One cell of this glass, which learned potentials quenched from the melt and DFT then relaxed. One cell's values scatter about the glass's. Springs kept the hot anions from pairing. So fast a quench leaves more disorder than a real glass has, and the composition may really crystallise or unmix. VASP then calculated the cells in r²SCAN+rVV10 at one k-point, without spin. A cell counts as relaxed if no force is over 0.15 eV/Å. A learned potential proposes how the ions follow a strain or a field, and directions in which it slides are pinned. That can leave one cell's modulus a fifth too high. The moduli are Voigt's averages, an upper bound. Neighbours are counted within 1.32 times the cation's usual distance to its three nearest anions, and their means are over the cations. The mean bond length averages each kind of bond's median. The formation energy is from the elements' crystals and molecules, whose runs had their own cutoff and k-meshes, with no correction. The electrons' responses are plain r²SCAN's. The spectrum is of independent electrons on a finer mesh, with the empty bands raised by HSE06's shift. Tauc's line is fitted where α is 30,000 to 200,000 per cm, and no gap is given where it ends well below the cells' lowest transitions. The index is at 633 nm, from ε∞ in a finite field, with that spectrum's dispersion.", "check_against_measurements": {"summary": "Against measurements on dense films and bulk glasses of oxides and oxynitrides, this method's mean error, and its root-mean-square error in a change, were: density 1% low and 5% (45 cases); Young's modulus 18% low and 21% (29 cases); index 1% high and 3% (34 cases); dielectric constant κ 3% low and 37% (76 cases); Tauc gap 13% low and 23% (31 cases, and 1 with no value). Over amorphous materials of all sorts, they were 1% high and 2% for 50 bond lengths, and 1% high and 13% for 53 coordination numbers. No formation energy or thermal conductivity was compared.", "properties": {"density": {"bar": "met", "least_change_taken_as_resolved": "12%"}, "Young's modulus": {"bar": "missed, with an error in a change of 21% (23% among films), against a bar of 11% and 64% for predicting no change", "least_change_taken_as_resolved": "26%"}, "refractive index": {"bar": "missed, with an error in a change of 4.1% among films, against a bar of 3.5% and 19% for predicting no change", "least_change_taken_as_resolved": "7%"}, "dielectric constant κ": {"bar": "missed, with an error in a change of 37% (45% among films), against a bar of 15% and 90% for predicting no change", "least_change_taken_as_resolved": "45%"}, "Tauc gap": {"bar": "missed, with an error in a change of 23%, against a bar of 9% and 39% for predicting no change", "least_change_taken_as_resolved": "26%"}, "mean bond length": {"bar": "missed, with an error in a change of 2.7% among films, against a bar of 2% and 22% for predicting no change", "least_change_taken_as_resolved": "4%"}, "mean coordination number": {"bar": "missed, with an error in a change of 13% (15% among films), against a bar of 10% and 69% for predicting no change", "least_change_taken_as_resolved": "17%"}}}, "atoms_in_the_cell": {"Al": 24, "Ge": 14, "O": 64}, "density_g_per_cm3": 3.886, "youngs_modulus_gpa": 140.557, "mean_coordination": 4.737, "mean_bond_length_angstrom": 1.82, "formation_energy_ev_per_atom": -2.604, "static_dielectric_constant": 8.867, "refractive_index": 1.739, "tauc_gap_ev": 4.795, "bulk_modulus_gpa": 93.841, "shear_modulus_gpa": 56.206, "electronic_dielectric_constant": 2.971, "hse06_gap_between_levels_at_gamma_ev": 4.541, "failures": [], "structure_from_the_learned_potential": {"cubic_cell_side_angstrom": 10.494, "positions_angstrom": {"Al": [[6.58, 6.764, 1.07], [4.172, 7.982, 1.93], [0.197, 9.376, 6.733], [1.381, 1.72, 7.889], [6.82, 2.926, 4.53], [1.458, 7.667, 2.359], [0.15, 3.95, 8.802], [8.882, 5.951, 9.724], [1.598, 2.999, 5.646], [5.183, 4.048, 8.743], [2.844, 7.982, 5.252], [2.8, 0.011, 2.071], [7.777, 10.035, 4.981], [3.063, 2.564, 0.226], [4.307, 1.014, 8.759], [0.301, 1.272, 0.634], [8.517, 7.723, 6.08], [5.458, 6.078, 4.008], [9.629, 8.919, 10.041], [6.326, 6.487, 8.314], [5.231, 8.896, 9.596], [2.654, 0.076, 5.303], [2.1, 9.148, 9.827], [5.434, 9.137, 6.656]], "Ge": [[0.963, 7.118, 8.146], [7.99, 4.69, 7.025], [0.2, 4.565, 1.51], [9.906, 2.257, 3.432], [4.539, 4.678, 1.371], [8.361, 0.121, 1.715], [3.763, 3.278, 3.669], [6.596, 1.711, 7.096], [3.58, 5.618, 6.57], [8.823, 7.982, 2.803], [5.619, 0.476, 0.964], [8.614, 5.18, 4.058], [2.184, 5.811, 10.456], [9.23, 0.835, 8.792]], "O": [[5.53, 0.234, 7.491], [7.132, 1.142, 5.399], [6.807, 4.674, 8.537], [6.9, 1.086, 1.977], [3.974, 9.329, 5.708], [4.644, 5.59, 7.975], [2.378, 7.355, 9.571], [8.0, 1.885, 8.139], [2.86, 7.687, 3.458], [9.143, 4.721, 5.669], [1.515, 9.221, 5.52], [6.167, 5.04, 1.058], [3.495, 6.125, 1.174], [10.161, 7.501, 6.91], [0.84, 3.3, 7.281], [0.098, 2.18, 4.965], [10.075, 7.274, 9.579], [0.164, 2.183, 9.43], [8.688, 8.99, 1.059], [2.673, 0.511, 3.666], [8.564, 7.014, 4.394], [8.171, 6.637, 1.893], [5.194, 2.473, 8.013], [5.142, 2.483, 4.303], [2.745, 1.866, 9.0], [6.824, 4.924, 4.16], [0.059, 0.567, 7.531], [7.469, 6.453, 6.917], [9.207, 9.423, 5.742], [4.065, 4.087, 10.104], [3.712, 9.831, 9.342], [4.487, 6.641, 5.406], [1.755, 4.07, 0.489], [9.003, 1.002, 0.198], [9.817, 0.656, 2.592], [1.272, 8.907, 8.175], [9.688, 4.626, 0.073], [3.898, 3.052, 1.852], [7.891, 9.499, 3.279], [2.44, 8.82, 1.295], [0.06, 2.797, 1.842], [0.011, 8.278, 2.972], [4.341, 4.94, 3.268], [9.255, 4.917, 8.25], [0.561, 9.973, 10.408], [4.683, 1.579, 10.485], [2.292, 6.846, 6.651], [2.081, 1.232, 1.016], [2.358, 1.426, 6.362], [7.331, 6.798, 9.821], [1.306, 5.386, 8.831], [8.783, 9.633, 8.704], [3.163, 4.056, 6.079], [5.619, 7.262, 2.745], [5.537, 8.078, 8.082], [6.368, 10.089, 10.175], [2.097, 3.301, 3.949], [5.195, 7.787, 0.42], [4.52, 9.97, 1.927], [6.926, 3.394, 6.288], [10.107, 5.028, 3.124], [6.863, 8.751, 5.768], [8.317, 3.053, 3.567], [0.989, 6.277, 1.302]]}}, "structure_relaxed_by_dft": {"cubic_cell_side_angstrom": 10.473, "positions_angstrom": {"Al": [[6.57, 6.747, 1.063], [4.171, 7.964, 1.927], [0.192, 9.361, 6.71], [1.374, 1.714, 7.882], [6.803, 2.917, 4.503], [1.468, 7.648, 2.347], [0.141, 3.935, 8.796], [8.863, 5.931, 9.718], [1.587, 2.992, 5.647], [5.166, 4.05, 8.739], [2.841, 7.963, 5.24], [2.79, 0.008, 2.071], [7.756, 10.023, 4.963], [3.044, 2.562, 0.232], [4.296, 1.021, 8.739], [0.285, 1.259, 0.657], [8.492, 7.713, 6.064], [5.452, 6.066, 4.009], [9.605, 8.891, 10.005], [6.314, 6.48, 8.294], [5.23, 8.889, 9.58], [2.647, 0.081, 5.289], [2.098, 9.128, 9.801], [5.42, 9.123, 6.641]], "Ge": [[0.962, 7.1, 8.123], [7.971, 4.678, 7.009], [0.216, 4.557, 1.512], [9.901, 2.238, 3.429], [4.534, 4.666, 1.388], [8.337, 0.118, 1.702], [3.737, 3.254, 3.67], [6.572, 1.723, 7.071], [3.565, 5.602, 6.564], [8.816, 7.963, 2.783], [5.605, 0.495, 0.979], [8.602, 5.171, 4.042], [2.207, 5.788, 10.42], [9.21, 0.839, 8.775]], "O": [[5.52, 0.236, 7.481], [7.11, 1.142, 5.376], [6.787, 4.668, 8.518], [6.886, 1.109, 1.994], [3.961, 9.319, 5.699], [4.626, 5.592, 7.972], [2.389, 7.339, 9.539], [7.985, 1.894, 8.109], [2.87, 7.684, 3.446], [9.13, 4.707, 5.655], [1.511, 9.206, 5.497], [6.164, 5.019, 1.046], [3.492, 6.12, 1.189], [10.129, 7.486, 6.891], [0.834, 3.292, 7.273], [0.102, 2.136, 4.971], [10.059, 7.249, 9.557], [0.158, 2.175, 9.419], [8.672, 8.956, 1.05], [2.687, 0.547, 3.66], [8.544, 7.004, 4.377], [8.167, 6.6, 1.876], [5.177, 2.479, 8.005], [5.125, 2.458, 4.296], [2.734, 1.867, 8.99], [6.809, 4.905, 4.142], [0.06, 0.564, 7.512], [7.444, 6.444, 6.888], [9.186, 9.41, 5.721], [4.042, 4.096, 10.092], [3.71, 9.819, 9.325], [4.471, 6.634, 5.401], [1.758, 4.052, 0.49], [8.967, 1.001, 0.194], [9.833, 0.644, 2.546], [1.267, 8.892, 8.153], [9.672, 4.607, 0.076], [3.885, 3.033, 1.857], [7.883, 9.492, 3.262], [2.441, 8.8, 1.281], [0.062, 2.791, 1.839], [0.027, 8.261, 2.971], [4.332, 4.922, 3.28], [9.234, 4.908, 8.239], [0.554, 9.945, 10.384], [4.672, 1.588, 10.464], [2.271, 6.827, 6.628], [2.069, 1.223, 1.017], [2.36, 1.423, 6.358], [7.32, 6.791, 9.796], [1.309, 5.365, 8.81], [8.756, 9.607, 8.673], [3.16, 4.033, 6.083], [5.622, 7.239, 2.736], [5.528, 8.071, 8.066], [6.367, 10.074, 10.177], [2.063, 3.331, 3.949], [5.187, 7.77, 0.416], [4.51, 9.946, 1.936], [6.894, 3.395, 6.26], [10.109, 5.022, 3.132], [6.843, 8.736, 5.745], [8.308, 3.031, 3.555], [0.996, 6.267, 1.289]]}}, "run_times": ["melt and quench on the learned potential PET-MAD-S 1.6 (with VASP's single points, to correct its pressure), 6 runs (99 to 102 atoms): 6,655 to 15,200 s each on 4 vCPUs (AMD EPYC).", "r²SCAN+rVV10 relaxation in VASP, 6 runs (99 to 102 atoms): 377 to 640 s each on 16 vCPUs (AMD EPYC, Intel Xeon).", "r²SCAN response to a field in VASP, 4 runs (99 to 102 atoms): 1,113 to 1,725 s each on 16 vCPUs (AMD EPYC).", "r²SCAN+rVV10 force constants in VASP, 4 runs (99 to 102 atoms): 750 to 1,468 s each on 16 vCPUs (AMD EPYC, Intel Xeon).", "r²SCAN+rVV10 elastic constants in VASP, 6 runs (99 to 102 atoms): 1,021 to 1,932 s each on 16 vCPUs (AMD EPYC, Intel Xeon).", "HSE06 levels in VASP, 4 runs (99 to 102 atoms): 197 to 277 s each on 16 vCPUs (AMD EPYC, Intel Xeon).", "r²SCAN optical spectrum in VASP, 4 runs (99 to 102 atoms): 464 to 997 s each on 16 vCPUs (AMD EPYC, Intel Xeon)."]}